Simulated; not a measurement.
{"formula": "Y2O3", "space_group": "Ia-3", "property": "an insulator's quasiparticle gap, as photoemission measures it", "method": {"name": "G₀W₀, starting from the crystal as relaxed in r²SCAN", "program": "dft", "settings": {"start": "HSE06"}, "as_run": ["G₀W₀ from HSE06, by the DFT code, on the structure that r²SCAN relaxed in the DFT code, with the screening's full dependence on frequency and without spin–orbit coupling or phonons."], "by_quantity": ["band gap, least direct gap: G₀W₀ from HSE06"], "in_general": "One step of many-body perturbation theory corrects a starting functional's band edges for screened exchange and correlation. Excitons, phonons and spin–orbit coupling, which usually lower absorption edges, are left out. Started from r²SCAN it averaged 0.1 eV above 24 simple solids' measured gaps, and started from HSE06 0.3, scattering by 0.2. From r²SCAN, shallow filled d levels left gaps too narrow, by 1.4 eV in CuCl and 0.5 in ZnO, probably partly because our basis is incomplete. The DFT code calculates the quasiparticle levels. Our own scripts extrapolate them in plane waves and k-points, interpolate the corrections onto the crystal's denser bands, and for heavy atoms may estimate spin–orbit coupling from its effect in r²SCAN."}, "notes": ["G₀W₀ from HSE06, by the DFT code, on the structure that r²SCAN relaxed in the DFT code, with the screening's full dependence on frequency and without spin–orbit coupling or phonons."], "structure": {"cell": {"a": 10.61}, "sites": [["Y", "8a", 0, 0, 0], ["Y", "24d", 0.2825, 0, 0.25], ["O", "48e", 0.0983, 0.1408, 0.6299]], "relaxed_in": "r²SCAN", "starting_structure": "a measured one from the Crystallography Open Database"}, "values": {"band_gap_by_G₀W₀_from_HSE06_in_eV": 6.65, "least_direct_gap_by_G₀W₀_from_HSE06_in_eV": 6.67, "excess_of_the_least_direct_gap_over_the_band_gap_by_G₀W₀_from_HSE06_in_eV": 0.02}, "notes_on_the_results": {"notes": ["Band gap by G₀W₀: 6.65 eV, indirect, from H to Γ. The least direct gap is 6.67 eV, at Γ. Other k-points, in another valley or along a flat band, lie so near an edge in energy that whether the gap is direct is too close to tell. Taken at face value, the valence band is about as high at a point near k = (0.53, 0, 0) as at H. In r²SCAN the valence-band top is at a point near k = (0.53, 0, 0), where G₀W₀'s band is too near its own top to tell which is higher. Here k is in the reciprocal axes of the conventional cell.", "In HSE06, G₀W₀'s two edge states lie 5.68 eV apart. With bare exact exchange in place of HSE06's exchange and correlation they would lie 13.7 eV apart, so screening takes back 7.1 eV. The quasiparticles' weights Z are 0.79 at the top and 0.86 at the bottom.", "Convergence: 8 k-points, with the screening and the empty bands cut off at 100 eV, give an unconverged 6.07 eV. Extrapolating the mesh, from 2 and 8 points, changes that by 0.00 eV. Extrapolating the basis, by runs with harder PAW files and cutoffs of up to 260 eV on a coarser mesh, from r²SCAN, and by a remainder that is fitted to higher cutoffs in small cells, changes it by +0.58 eV. The numerical error is about ±0.10 eV, mostly from the basis.", "Spin–orbit coupling changes r²SCAN's gap by under 0.02 eV."], "on_the_method": {"caveats": ["The numerical error is about ±0.10 eV, mostly from the basis."], "uncertainty_of_the_calculation": {"band gap": "0.1 eV"}}}, "run_times": {"this_calculation": ["G₀W₀@HSE06 quasiparticle energies with their ground state, 2 runs (40 atoms, 1,516 bands, 100 eV screening cutoff): 13 min (2 k-points) and 2.1 h (2×2×2 k-mesh) on 16 vCPUs (AMD EPYC).", "G₀W₀@r²SCAN quasiparticle energies with their ground state (40 atoms, 1 k-point, 1,516 bands, 100 eV screening cutoff): 4.0 min on 4 vCPUs (AMD EPYC).", "G₀W₀@r²SCAN quasiparticle energies with their ground state, 2 runs (40 atoms, 1 k-point): 4.7 min (1,619 bands, 105 eV screening cutoff) and 5.6 min (3,034 bands, 165 eV screening cutoff) on 16 vCPUs.", "G₀W₀@r²SCAN quasiparticle energies with their ground state (40 atoms, 1 k-point, 5,845 bands, 260 eV screening cutoff): 20 min on 60 vCPUs (AMD EPYC).", "r²SCAN+SOC single point with band energies (40 atoms, 3×3×3 k-mesh, with a search for the band edges over many further k-points): 25 min on 16 vCPUs (Intel Xeon).", "r²SCAN single point with band energies (40 atoms, 3×3×3 k-mesh, bands at 1 k-point): 10 s on 4 vCPUs (AMD EPYC).", "Together these used 66 vCPU-hours."]}}